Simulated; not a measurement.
{"material": "amorphous Ca₀.₆La₀.₄O₁.₂ on Si", "family": "amorphous insulators on silicon, germanium and other cubic channels", "design": {"channel": "Si", "host": "Ca", "guest": "La", "share": 0.4, "nitrogen": 0}, "what": "one periodic stack of amorphous Ca₀.₆La₀.₄O₁.₂ and Si(001), with two interfaces", "formula": "Ca30La20O76Si88", "method": "A stack is periodic, with two abrupt interfaces on Si(001), and has no native oxide, interlayer, hydrogen or fixed charge. The insulator has just enough extra anions to take the electrons of the faces' cut bonds. The insulator was melted and quenched between the faces by the learned potential PET-MAD, with every mass set to 25 u, under restraints that keep the channel whole, its back bonds free of anions, the anions apart and the film unpolarised. Then r²SCAN relaxed it for up to about eight steps at one k-point, with the channel's inner planes held, and lined up the two sides by the potentials at their atoms. The insulator's edges are medians over 6 cells of the glass alone, which PET-MAD quenched and r²SCAN relaxed. They are from PBE0 with 1/ε∞ of exact exchange, in one snapshot of PET-MAD's zero-point and 300 K vibrations. The channel's edges are HSE06's at r²SCAN's lattice, with the valence edge raised as spin–orbit coupling raises r²SCAN's. The code is our DFT code, but for the channel's lattice and spin–orbit shift and the glass's ε∞, which are VASP's.", "check_against_measurements": {"summary": "This method failed its check, against internal photoemission from one group on 12 channels and photoemission from seven groups on silicon. Between channels, a change in the insulator's conduction edge over the channel's valence edge was 0.68 eV off (root mean square), where 0.5 was allowed and predicting no change gives 0.70. A change of insulator was 0.69 eV off for electrons, against 0.64, and 0.87 for holes, against 0.92. Without silica, both were about twice as far off as predicting no change. Against internal photoemission, the conduction edges of insulators other than silica lay 0.5 eV too low on silicon, on average, and 0.5 eV too high on germanium. Barriers for holes were 0.7 eV too high on average, and Al₂O₃'s and HfO₂'s on silicon 0.9 to 2.3 eV too high. Nine of the alloy channels weren't compared, SiGe among them. The channel's gap, which the barrier for electrons subtracts, is unchecked, as are the density, the permittivity and the bonds.", "properties": {}}, "caveats": ["The potential feels no long-range field, and it sets where the ions near the interface end up, and so the interface's dipole. Melting eight pairs again in r²SCAN moved their mean barriers by up to 0.7 eV, and the standard errors leave that out.", "A stack has a gap if r²SCAN gives it over 0.3 eV at its one k-point. The others are averaged in, and the mean is unsound if they are the majority.", "By our own rule, a cell is partly crystallised if its cations' strongest Bragg peak is over half a perfect crystal's. Glassy ones have 0.15 to 0.4 of it, and some lie between.", "The hybrid's gaps of these glasses can miss those of real films by about 2 eV either way. Silica's is 9.9 eV against a measured 8.9 (Afanas'ev and Stesmans, 2000)."], "this_stack": {"electron_barrier_ev": 1.117, "hole_barrier_ev": 2.448, "r2scan_gap_at_one_k_point_ev": 1.147}, "mean_of_all_stacks": {"electron_barrier_ev": 1.303, "hole_barrier_ev": 2.262, "percent_with_a_gap": 100.0}, "partly_crystallised": false, "strongest_bragg_peak_of_the_cations": 0.22, "mean_atom_of_the_channel_faces": {"bonds_to_insulator_anions": 2.0, "bonds_to_insulator_cations": 0.0, "bonds_along_the_face": 0.0, "share_with_under_four_bonds": 0.0}, "largest_force_left_ev_angstrom": 0.871, "quench_ps": 13.8, "structure_from_learned_potential": {"lattice_angstrom": [[10.88, 0.0, 0.0], [0.0, 10.88, 0.0], [0.0, 0.0, 33.665]], "sites_fractional": [["Si", 0.0269, 0.0196, 0.4077], ["Si", 0.2328, 0.2332, 0.4036], ["Si", 0.9804, 0.4717, 0.4081], ["Si", 0.2803, 0.7688, 0.3993], ["Si", 0.4816, 0.9819, 0.3991], ["Si", 0.7773, 0.2552, 0.4055], ["Si", 0.5123, 0.5188, 0.4035], ["Si", 0.7279, 0.7294, 0.4079], ["Si", 0.1221, 0.3744, 0.3645], ["Si", 0.3706, 0.1252, 0.3618], ["Si", 0.1284, 0.8782, 0.3646], ["Si", 0.3803, 0.6242, 0.3603], ["Si", 0.6262, 0.3684, 0.367], ["Si", 0.8848, 0.1205, 0.3644], ["Si", 0.6304, 0.872, 0.3639], ["Si", 0.8763, 0.6226, 0.3685], ["Si", 0.0011, 0.2498, 0.3229], ["Si", 0.2479, 0.9997, 0.322], ["Si", 0.9992, 0.749, 0.3258], ["Si", 0.2483, 0.4982, 0.3234], ["Si", 0.501, 0.2509, 0.3239], ["Si", 0.7533, 0.0002, 0.3242], ["Si", 0.5047, 0.752, 0.3218], ["Si", 0.7504, 0.4995, 0.3254], ["Si", 0.125, 0.125, 0.2828], ["Si", 0.375, 0.375, 0.2828], ["Si", 0.125, 0.625, 0.2828], ["Si", 0.375, 0.875, 0.2828], ["Si", 0.625, 0.125, 0.2828], ["Si", 0.875, 0.375, 0.2828], ["Si", 0.625, 0.625, 0.2828], ["Si", 0.875, 0.875, 0.2828], ["Si", 0.0, 0.0, 0.2424], ["Si", 0.25, 0.25, 0.2424], ["Si", 0.0, 0.5, 0.2424], ["Si", 0.25, 0.75, 0.2424], ["Si", 0.5, 0.0, 0.2424], ["Si", 0.75, 0.25, 0.2424], ["Si", 0.5, 0.5, 0.2424], ["Si", 0.75, 0.75, 0.2424], ["Si", 0.125, 0.375, 0.202], ["Si", 0.375, 0.125, 0.202], ["Si", 0.125, 0.875, 0.202], ["Si", 0.375, 0.625, 0.202], ["Si", 0.625, 0.375, 0.202], ["Si", 0.875, 0.125, 0.202], ["Si", 0.625, 0.875, 0.202], ["Si", 0.875, 0.625, 0.202], ["Si", 0.0, 0.25, 0.1616], ["Si", 0.25, 0.0, 0.1616], ["Si", 0.0, 0.75, 0.1616], ["Si", 0.25, 0.5, 0.1616], ["Si", 0.5, 0.25, 0.1616], ["Si", 0.75, 0.0, 0.1616], ["Si", 0.5, 0.75, 0.1616], ["Si", 0.75, 0.5, 0.1616], ["Si", 0.125, 0.125, 0.1212], ["Si", 0.375, 0.375, 0.1212], ["Si", 0.125, 0.625, 0.1212], ["Si", 0.375, 0.875, 0.1212], ["Si", 0.625, 0.125, 0.1212], ["Si", 0.875, 0.375, 0.1212], ["Si", 0.625, 0.625, 0.1212], ["Si", 0.875, 0.875, 0.1212], ["Si", 0.9969, 0.0063, 0.0796], ["Si", 0.2562, 0.2414, 0.0804], ["Si", 0.0055, 0.497, 0.081], ["Si", 0.2434, 0.7548, 0.0811], ["Si", 0.5065, 0.9962, 0.0794], ["Si", 0.752, 0.2465, 0.0793], ["Si", 0.4983, 0.5046, 0.0815], ["Si", 0.7501, 0.7471, 0.0801], ["Si", 0.1233, 0.3595, 0.0414], ["Si", 0.3904, 0.1257, 0.0381], ["Si", 0.1311, 0.8917, 0.04], ["Si", 0.3629, 0.6237, 0.0418], ["Si", 0.6313, 0.386, 0.0427], ["Si", 0.8708, 0.1187, 0.0344], ["Si", 0.6234, 0.864, 0.0367], ["Si", 0.8888, 0.6311, 0.0414], ["Si", 0.9812, 0.2688, 0.9959], ["Si", 0.2753, 0.9948, 0.9973], ["Si", 0.9959, 0.7763, 0.0016], ["Si", 0.2672, 0.4649, 0.0042], ["Si", 0.5, 0.2778, 0.0007], ["Si", 0.7672, 0.9636, 0.9943], ["Si", 0.4622, 0.7623, 0.9996], ["Si", 0.7783, 0.4919, 0.0031], ["O", 0.0005, 0.9065, 0.8869], ["La", 0.1054, 0.9653, 0.5646], ["O", 0.7823, 0.2554, 0.8786], ["O", 0.246, 0.5403, 0.8781], ["O", 0.1991, 0.0324, 0.8306], ["Ca", 0.574, 0.247, 0.8933], ["O", 0.1233, 0.7308, 0.8028], ["Ca", 0.1796, 0.9938, 0.8973], ["O", 0.6271, 0.4197, 0.6223], ["O", 0.7285, 0.5589, 0.7008], ["Ca", 0.8095, 0.9271, 0.493], ["O", 0.5927, 0.4587, 0.7939], ["O", 0.3875, 0.38, 0.9905], ["O", 0.7315, 0.6065, 0.5533], ["Ca", 0.4322, 0.9686, 0.7311], ["Ca", 0.4868, 0.1682, 0.66], ["Ca", 0.3997, 0.0982, 0.8361], ["O", 0.0934, 0.1903, 0.5249], ["O", 0.4449, 0.134, 0.5136], ["Ca", 0.0985, 0.5321, 0.6541], ["O", 0.3086, 0.2783, 0.6536], ["O", 0.0729, 0.1203, 0.6094], ["La", 0.9394, 0.1623, 0.7128], ["La", 0.6249, 0.5913, 0.4933], ["O", 0.7448, 0.7053, 0.7858], ["O", 0.2939, 0.2857, 0.4444], ["Ca", 0.5437, 0.4935, 0.9444], ["La", 0.4488, 0.9008, 0.4934], ["Ca", 0.1842, 0.2285, 0.7963], ["O", 0.0616, 0.7245, 0.9616], ["La", 0.6829, 0.9329, 0.6752], ["O", 0.525, 0.04, 0.4408], ["La", 0.7121, 0.5814, 0.8413], ["O", 0.1479, 0.1883, 0.7283], ["Ca", 0.29, 0.6631, 0.5646], ["O", 0.3851, 0.6334, 0.7797], ["O", 0.4437, 0.6853, 0.6138], ["O", 0.8758, 0.3644, 0.4189], ["La", 0.0659, 0.5379, 0.8326], ["O", 0.46, 0.4821, 0.4473], ["O", 0.7404, 0.1963, 0.4481], ["O", 0.943, 0.4065, 0.5489], ["O", 0.564, 0.4627, 0.8807], ["O", 0.7989, 0.1776, 0.549], ["O", 0.2312, 0.7058, 0.439], ["O", 0.2284, 0.0598, 0.9578], ["La", 0.3354, 0.7917, 0.8214], ["La", 0.4034, 0.4566, 0.825], ["Ca", 0.8594, 0.1319, 0.6157], ["O", 0.0689, 0.3127, 0.8521], ["La", 0.5291, 0.257, 0.4656], ["O", 0.6428, 0.3833, 0.5067], ["La", 0.8745, 0.2718, 0.8181], ["O", 0.7086, 0.9974, 0.9519], ["Ca", 0.2423, 0.1295, 0.4884], ["O", 0.8006, 0.2613, 0.7512], ["O", 0.9759, 0.9643, 0.4488], ["O", 0.509, 0.3514, 0.7036], ["O", 0.24, 0.9308, 0.51], ["O", 0.3642, 0.8726, 0.9851], ["O", 0.384, 0.8721, 0.4152], ["O", 0.6277, 0.9191, 0.5298], ["Ca", 0.2342, 0.5221, 0.4673], ["Ca", 0.8996, 0.7404, 0.9163], ["O", 0.4795, 0.6929, 0.9563], ["O", 0.1549, 0.8069, 0.6096], ["Ca", 0.1142, 0.3116, 0.5801], ["O", 0.5406, 0.751, 0.8442], ["O", 0.9597, 0.8473, 0.5315], ["O", 0.5847, 0.8317, 0.7303], ["O", 0.5658, 0.2726, 0.9581], ["Ca", 0.2967, 0.3517, 0.7205], ["La", 0.9626, 0.6249, 0.5534], ["La", 0.9131, 0.2704, 0.4997], ["O", 0.8927, 0.9897, 0.6744], ["La", 0.819, 0.03, 0.8881], ["O", 0.621, 0.6204, 0.4154], ["O", 0.3566, 0.9842, 0.6694], ["O", 0.5839, 0.044, 0.869], ["La", 0.6573, 0.8873, 0.8005], ["O", 0.7432, 0.7982, 0.6286], ["O", 0.214, 0.4952, 0.9603], ["Ca", 0.6061, 0.7654, 0.5767], ["O", 0.466, 0.6999, 0.5211], ["O", 0.8851, 0.4785, 0.8022], ["O", 0.9103, 0.5623, 0.8836], ["La", 0.5846, 0.2631, 0.7587], ["O", 0.7387, 0.5377, 0.959], ["O", 0.1332, 0.1261, 0.4213], ["Ca", 0.7437, 0.6002, 0.6354], ["O", 0.9441, 0.6093, 0.6196], ["Ca", 0.0983, 0.8009, 0.4795], ["Ca", 0.0297, 0.9123, 0.82], ["La", 0.1995, 0.3316, 0.9087], ["O", 0.894, 0.2809, 0.6611], ["O", 0.034, 0.6669, 0.703], ["O", 0.7538, 0.7672, 0.4537], ["La", 0.4114, 0.4709, 0.6364], ["O", 0.2868, 0.553, 0.6873], ["O", 0.879, 0.861, 0.9835], ["O", 0.1501, 0.6343, 0.5178], ["Ca", 0.8649, 0.3962, 0.9206], ["O", 0.4518, 0.9493, 0.7952], ["O", 0.362, 0.2629, 0.8771], ["La", 0.2496, 0.6846, 0.9291], ["O", 0.5809, 0.0971, 0.7151], ["O", 0.3253, 0.8439, 0.8913], ["O", 0.6445, 0.088, 0.6245], ["Ca", 0.3147, 0.7881, 0.6514], ["O", 0.8572, 0.0399, 0.8179], ["O", 0.195, 0.4395, 0.7803], ["O", 0.0368, 0.5009, 0.4508], ["O", 0.8745, 0.3784, 0.9919], ["O", 0.7464, 0.8238, 0.8818], ["O", 0.3909, 0.2547, 0.7893], ["Ca", 0.7136, 0.3677, 0.6806], ["Ca", 0.1976, 0.1143, 0.6633], ["Ca", 0.9676, 0.7941, 0.6519], ["O", 0.2237, 0.4883, 0.5982], ["Ca", 0.5743, 0.6231, 0.7443], ["O", 0.019, 0.2564, 0.9493], ["Ca", 0.2005, 0.6227, 0.7454], ["Ca", 0.7344, 0.3929, 0.5667], ["La", 0.551, 0.8616, 0.9044], ["Ca", 0.6101, 0.1016, 0.5585], ["Ca", 0.8746, 0.6018, 0.7439]]}, "structure_after_r2scan": {"lattice_angstrom": [[10.88, 0.0, 0.0], [0.0, 10.88, 0.0], [0.0, 0.0, 33.665]], "sites_fractional": [["Si", 0.0229, 0.0202, 0.4078], ["Si", 0.2313, 0.2313, 0.4037], ["Si", 0.9833, 0.4768, 0.4062], ["Si", 0.2803, 0.7723, 0.4011], ["Si", 0.4854, 0.9849, 0.3989], ["Si", 0.7783, 0.2647, 0.4062], ["Si", 0.5104, 0.5191, 0.4026], ["Si", 0.7268, 0.7269, 0.4076], ["Si", 0.1225, 0.3731, 0.3642], ["Si", 0.3717, 0.1262, 0.362], ["Si", 0.126, 0.8775, 0.3656], ["Si", 0.3764, 0.6259, 0.3609], ["Si", 0.6262, 0.3709, 0.3665], ["Si", 0.8817, 0.1243, 0.3653], ["Si", 0.6313, 0.8724, 0.364], ["Si", 0.875, 0.6236, 0.3675], ["Si", 0.0005, 0.249, 0.3228], ["Si", 0.2476, 0.9989, 0.3225], ["Si", 0.9992, 0.7494, 0.3253], ["Si", 0.248, 0.498, 0.3233], ["Si", 0.5013, 0.2512, 0.3237], ["Si", 0.7536, 0.001, 0.3241], ["Si", 0.504, 0.7517, 0.3222], ["Si", 0.7501, 0.5005, 0.3247], ["Si", 0.125, 0.125, 0.2828], ["Si", 0.375, 0.375, 0.2828], ["Si", 0.125, 0.625, 0.2828], ["Si", 0.375, 0.875, 0.2828], ["Si", 0.625, 0.125, 0.2828], ["Si", 0.875, 0.375, 0.2828], ["Si", 0.625, 0.625, 0.2828], ["Si", 0.875, 0.875, 0.2828], ["Si", 0.0, 0.0, 0.2424], ["Si", 0.25, 0.25, 0.2424], ["Si", 0.0, 0.5, 0.2424], ["Si", 0.25, 0.75, 0.2424], ["Si", 0.5, 0.0, 0.2424], ["Si", 0.75, 0.25, 0.2424], ["Si", 0.5, 0.5, 0.2424], ["Si", 0.75, 0.75, 0.2424], ["Si", 0.125, 0.375, 0.202], ["Si", 0.375, 0.125, 0.202], ["Si", 0.125, 0.875, 0.202], ["Si", 0.375, 0.625, 0.202], ["Si", 0.625, 0.375, 0.202], ["Si", 0.875, 0.125, 0.202], ["Si", 0.625, 0.875, 0.202], ["Si", 0.875, 0.625, 0.202], ["Si", 0.0, 0.25, 0.1616], ["Si", 0.25, 0.0, 0.1616], ["Si", 0.0, 0.75, 0.1616], ["Si", 0.25, 0.5, 0.1616], ["Si", 0.5, 0.25, 0.1616], ["Si", 0.75, 0.0, 0.1616], ["Si", 0.5, 0.75, 0.1616], ["Si", 0.75, 0.5, 0.1616], ["Si", 0.125, 0.125, 0.1212], ["Si", 0.375, 0.375, 0.1212], ["Si", 0.125, 0.625, 0.1212], ["Si", 0.375, 0.875, 0.1212], ["Si", 0.625, 0.125, 0.1212], ["Si", 0.875, 0.375, 0.1212], ["Si", 0.625, 0.625, 0.1212], ["Si", 0.875, 0.875, 0.1212], ["Si", 0.9961, 0.0064, 0.0798], ["Si", 0.2527, 0.2457, 0.0806], ["Si", 0.0035, 0.4985, 0.0808], ["Si", 0.2437, 0.7546, 0.0817], ["Si", 0.5041, 0.9999, 0.0802], ["Si", 0.7518, 0.2475, 0.0793], ["Si", 0.5001, 0.5033, 0.0815], ["Si", 0.7495, 0.7484, 0.0803], ["Si", 0.1214, 0.3642, 0.0404], ["Si", 0.3871, 0.1304, 0.0395], ["Si", 0.1274, 0.8868, 0.041], ["Si", 0.3674, 0.6278, 0.0428], ["Si", 0.6301, 0.383, 0.0417], ["Si", 0.8727, 0.1237, 0.0345], ["Si", 0.6233, 0.8706, 0.0383], ["Si", 0.8854, 0.631, 0.0411], ["Si", 0.9802, 0.2726, 0.9943], ["Si", 0.2696, 0.9972, 0.0014], ["Si", 0.99, 0.777, 0.0009], ["Si", 0.2663, 0.4755, 0.0054], ["Si", 0.4926, 0.2802, 0.9997], ["Si", 0.7652, 0.9711, 0.9962], ["Si", 0.4643, 0.7718, 0.0014], ["Si", 0.7761, 0.4915, 0.0027], ["O", 0.9817, 0.9451, 0.8882], ["La", 0.0989, 0.9651, 0.5689], ["O", 0.7623, 0.292, 0.8814], ["O", 0.2279, 0.5757, 0.8783], ["O", 0.1703, 0.0768, 0.8353], ["Ca", 0.5555, 0.2843, 0.89], ["O", 0.1152, 0.7693, 0.8044], ["Ca", 0.1597, 0.0268, 0.9019], ["O", 0.6136, 0.4268, 0.6263], ["O", 0.7109, 0.5834, 0.702], ["Ca", 0.8012, 0.9222, 0.493], ["O", 0.5988, 0.4194, 0.8091], ["O", 0.3831, 0.3867, 0.992], ["O", 0.7216, 0.6082, 0.5535], ["Ca", 0.4054, 0.9745, 0.7318], ["Ca", 0.4634, 0.1738, 0.6619], ["Ca", 0.3701, 0.1226, 0.8361], ["O", 0.0854, 0.198, 0.5278], ["O", 0.4321, 0.1313, 0.5128], ["Ca", 0.1006, 0.5662, 0.6549], ["O", 0.2863, 0.2931, 0.6586], ["O", 0.0532, 0.1242, 0.6116], ["La", 0.904, 0.1592, 0.7199], ["La", 0.613, 0.5894, 0.4941], ["O", 0.6991, 0.7399, 0.7848], ["O", 0.2911, 0.2816, 0.4449], ["Ca", 0.5331, 0.5108, 0.9485], ["La", 0.4365, 0.9016, 0.4928], ["Ca", 0.145, 0.263, 0.7999], ["O", 0.0482, 0.7339, 0.9586], ["La", 0.6556, 0.9308, 0.6726], ["O", 0.5309, 0.039, 0.441], ["La", 0.679, 0.6151, 0.8446], ["O", 0.1088, 0.2113, 0.7334], ["Ca", 0.2812, 0.67, 0.5676], ["O", 0.3828, 0.6457, 0.7855], ["O", 0.4395, 0.6925, 0.615], ["O", 0.8797, 0.3712, 0.4198], ["La", 0.0426, 0.5768, 0.8341], ["O", 0.4565, 0.4806, 0.446], ["O", 0.7367, 0.2086, 0.4487], ["O", 0.929, 0.4105, 0.5519], ["O", 0.5311, 0.5015, 0.8848], ["O", 0.783, 0.1827, 0.5527], ["O", 0.2417, 0.7194, 0.4437], ["O", 0.2176, 0.0619, 0.9628], ["La", 0.3265, 0.8092, 0.8257], ["La", 0.3841, 0.4694, 0.8271], ["Ca", 0.84, 0.13, 0.6198], ["O", 0.0325, 0.3669, 0.8602], ["La", 0.5202, 0.2557, 0.4662], ["O", 0.6218, 0.3839, 0.5102], ["La", 0.8168, 0.3297, 0.8154], ["O", 0.7084, 0.0057, 0.9533], ["Ca", 0.2291, 0.1318, 0.49], ["O", 0.7642, 0.2878, 0.7497], ["O", 0.9712, 0.9665, 0.4492], ["O", 0.4909, 0.3604, 0.7078], ["O", 0.231, 0.9339, 0.5129], ["O", 0.364, 0.8808, 0.9877], ["O", 0.3849, 0.8776, 0.414], ["O", 0.6173, 0.9209, 0.5284], ["Ca", 0.2339, 0.5327, 0.4701], ["Ca", 0.8808, 0.782, 0.9154], ["O", 0.4847, 0.7136, 0.9567], ["O", 0.1485, 0.8027, 0.6134], ["Ca", 0.1003, 0.3187, 0.5835], ["O", 0.5238, 0.7811, 0.8531], ["O", 0.9533, 0.8519, 0.5332], ["O", 0.5106, 0.8195, 0.7102], ["O", 0.5481, 0.2725, 0.9557], ["Ca", 0.2747, 0.3669, 0.7244], ["La", 0.953, 0.6295, 0.5568], ["La", 0.9011, 0.2677, 0.5045], ["O", 0.8694, 0.99, 0.6786], ["La", 0.8112, 0.078, 0.8901], ["O", 0.6187, 0.62, 0.415], ["O", 0.3245, 0.0066, 0.672], ["O", 0.5632, 0.0779, 0.8692], ["La", 0.6479, 0.9263, 0.8125], ["O", 0.7384, 0.8068, 0.6258], ["O", 0.2167, 0.5159, 0.9618], ["Ca", 0.5982, 0.7691, 0.5753], ["O", 0.4565, 0.7008, 0.5213], ["O", 0.8659, 0.5246, 0.7995], ["O", 0.8704, 0.6043, 0.8818], ["La", 0.5528, 0.2542, 0.7609], ["O", 0.7307, 0.5415, 0.96], ["O", 0.1316, 0.1241, 0.4208], ["Ca", 0.729, 0.6091, 0.6363], ["O", 0.931, 0.6132, 0.623], ["Ca", 0.0908, 0.8027, 0.4814], ["Ca", 0.0152, 0.951, 0.8216], ["La", 0.1836, 0.3642, 0.909], ["O", 0.8625, 0.2687, 0.6668], ["O", 0.0228, 0.6893, 0.7063], ["O", 0.7547, 0.762, 0.4535], ["La", 0.4021, 0.4803, 0.6405], ["O", 0.2838, 0.5755, 0.6917], ["O", 0.8732, 0.8659, 0.9854], ["O", 0.1406, 0.6378, 0.5204], ["Ca", 0.8681, 0.4254, 0.917], ["O", 0.4387, 0.9705, 0.7968], ["O", 0.3404, 0.2924, 0.875], ["La", 0.248, 0.7104, 0.9314], ["O", 0.5639, 0.0917, 0.7163], ["O", 0.3089, 0.8787, 0.8941], ["O", 0.6128, 0.0833, 0.6242], ["Ca", 0.3273, 0.799, 0.6578], ["O", 0.8343, 0.0754, 0.8182], ["O", 0.1715, 0.4712, 0.7849], ["O", 0.0453, 0.5213, 0.4465], ["O", 0.8764, 0.3842, 0.989], ["O", 0.7312, 0.8729, 0.8784], ["O", 0.3537, 0.2761, 0.7877], ["Ca", 0.7003, 0.383, 0.6873], ["Ca", 0.1654, 0.1343, 0.6683], ["Ca", 0.9531, 0.8062, 0.6538], ["O", 0.2165, 0.4963, 0.6008], ["Ca", 0.5472, 0.648, 0.7404], ["O", 0.0175, 0.255, 0.9477], ["Ca", 0.1883, 0.648, 0.7481], ["Ca", 0.7181, 0.3964, 0.5697], ["La", 0.5362, 0.9042, 0.9098], ["Ca", 0.5944, 0.1017, 0.5584], ["Ca", 0.8514, 0.6433, 0.7444]]}, "definitions": "The barrier for holes is the channel's valence edge less the insulator's, and that for electrons is the insulator's conduction edge less the channel's. By our own rule, the glass's valence edge passes over one filled level for every 20 anions, which in oxides usually puts it 0.2 to 0.7 eV under the highest, and with nitrogen can put it further. Its conduction edge passes over up to as many empty levels that are spread over fewer than ten atoms.", "run_times": ["r²SCAN and HSE06 on the channel's crystal in our DFT code (8 atoms): 26 s on 16 vCPUs (Intel Xeon).", "melt, quench and vibrations of the glass with PET-MAD, 6 runs (99 atoms): 1,885 to 1,964 s each on 4 vCPUs (AMD EPYC).", "r²SCAN relaxation of the glass in our DFT code, 6 runs (99 atoms): 185 to 927 s each on 16 vCPUs (AMD EPYC, Intel Xeon).", "levels of the glass in our DFT code, once with HSE06 and twice with dielectric-dependent PBE0, 6 runs (99 atoms): 221 to 698 s each on 16 vCPUs (AMD EPYC).", "melt and quench of the insulator on the channel with PET-MAD, 10 runs (214 atoms): 634 to 1,375 s each on 16 vCPUs (AMD EPYC, Intel Xeon).", "r²SCAN relaxation of the stack in our DFT code, 10 runs (214 atoms): 192 to 502 s each on 16 vCPUs (AMD EPYC, Intel Xeon)."]}